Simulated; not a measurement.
{"formula": "PaHCl", "space_group": "R-3m", "property": "magnetic ground state among collinear orders", "method": {"name": "r²SCAN+rVV10", "program": "dft", "known_error": "On compounds of Ce, Yb and the actinides in our tests, it told rightly whether a magnet has a net moment or is an antiferromagnet in 29 of 41, and gave moments to 30 of 43 that have no magnetic order. Its competing phases and elements may have used any of our builds. Put on one zero, their energies agreed within 0.13 meV per atom in nine of ten, but about one magnetic run in fifty ended in another state."}, "notes": ["The moments are spins alone, and a site's is that within a sphere whose radius is about 0.4 of its atom's shortest bond.", "The values with spin–orbit coupling rest on a further run, with no atom moved and the spins started along c. All the others leave it out.", "The polarisation is averaged over about 0.1 eV.", "Few compounds of Pa have been made, so a missing competing phase is likelier than usual.", "A partly filled 5f shell has several states in r²SCAN, and a calculation can end in one that is up to 0.1 eV per atom above the lowest, with another gap and another ranking of the magnetic orders. In our tests, r²SCAN's volumes for metals with moments on uranium, plutonium or americium ran from 6% too small to 15% too large.", "DFT can miss strong correlation in the 5f bands of protactinium, so the real states at the Fermi level may be quite different.", "Without a U, r²SCAN+rVV10 can turn an insulating oxide or halide with moments into a metal.", "r²SCAN+rVV10 can give a metal moments that are too large, or that the real one lacks, and can choose the wrong order."], "caution": "Some of these results are doubtful; see the notes after them.", "values": {"magnetic_order": "ferromagnetic", "kind_of_order_is_decided_in_this_method": false, "net_moment_μB_per_formula_unit": 0.94, "magnetisation_T": 0.21, "site_moments_μB": {"Pa": 0.53}, "spin_polarisation_at_fermi_level_percent": 65, "with_spin_orbit": {"sizes_of_spin_moments_μB": {"Pa": 0.44}, "net_spin_moment_μB_per_formula_unit": 0.81}, "without_it_on_the_same_k_points": {"sizes_of_spin_moments_μB": {"Pa": 0.5}, "net_spin_moment_μB_per_formula_unit": 0.87}, "list_of_orders": [{"order": "parallel spins", "energy_meV_per_magnetic_atom": 0}, {"order": "spins opposed in none of the Pa–Pa pairs at 3.41 Å, none at 3.96 Å and all at 7.33 Å", "energy_meV_per_magnetic_atom": 0.1}, {"order": "spins opposed in 2/3 of the Pa–Pa pairs at 3.41 Å, 1/3 at 3.96 Å and 1/3 at 7.33 Å (0.3 μB on Pa)", "energy_meV_per_magnetic_atom": 15.0}, {"order": "spins opposed in 1/3 of the Pa–Pa pairs at 3.41 Å, 1/6 at 3.96 Å and 1/6 at 7.33 Å (0.4 μB on Pa)", "energy_meV_per_magnetic_atom": 15.0}]}, "structure": {"cell": {"a": 3.41, "c": 31.467}, "sites": [["Pa", "6c", 0, 0, 0.2212], ["H", "6c", 0, 0, 0.1487], ["Cl", "6c", 0, 0, 0.3815]], "relaxed_in": "r²SCAN+rVV10", "starting_structure": "a calculated one from the Alexandria database"}, "ground_state": {"method": "r²SCAN+rVV10", "program": "dft", "energy_above_hull_meV_per_atom": 73}, "notes_on_the_results": {"notes": ["By their coarse meshes of k-points, the list's energies can be several meV off.", "The moments on protactinium are the spins alone, without the orbital moment, which opposes the spin and is usually as large or larger. The real moments on protactinium, and their order, may be quite different, and in many such metals they vanish.", "The magnetic order is undecided, since the lowest states are too close to rank with confidence. One of them has opposed spins and no net moment, and the values are for another.", "This is the lowest state found from 12 collinear starts. The list's distances and energies, per Pa, are from rougher runs with fewer k-points, on the structure relaxed from parallel spins. With the full k-points, and relaxed only where that promised a gain, the best other state lies within 0.1 meV per Pa of it. The list leaves out further states, from +19.6 up."]}}